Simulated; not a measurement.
{"material": "amorphous Al₀.₅Mg₀.₅O₀.₉₁N₀.₂₃ on monolayer WS₂", "family": "amorphous insulators on monolayer channels", "design": {"channel": "WS2", "host": "Mg", "guest": "Al", "share": 0.5, "nitrogen": 0.2}, "what": "one periodic stack of amorphous Al₀.₅Mg₀.₅O₀.₉₁N₀.₂₃ and monolayer WS₂, with two interfaces", "formula": "Al34Mg34W12H8N16O65S24", "method": "A stack is periodic, with one perfect trigonal prismatic sheet of 12 formula units between the two faces of a film of the insulator. The film was melted and quenched alone by the learned potential PET-MAD, with every mass set to 25 u, and four hydrogens on each face, which extra anions balance (two H₂O in an oxide). Restraints kept it within 21 Å, the anions apart, and each hydrogen on an anion near its face. That potential, with D3's dispersion, laid the sheet on the film and set the stack's height. Then r²SCAN+rVV10 relaxed its atoms for up to about eight steps at Γ, and r²SCAN at one other k-point lined up the sheet and the film's middle by the potentials at their atoms. The insulator's edges are medians over 6 cells of the glass alone, which PET-MAD quenched and r²SCAN relaxed. They are from PBE0 with 1/ε∞ of exact exchange, in one snapshot of PET-MAD's zero-point and 300 K vibrations. The sheet is cut from the 2H crystal, as r²SCAN+rVV10 relaxes that. Its edges are the free sheet's in HSE06, each moved as spin–orbit coupling moves r²SCAN's. The code is our DFT code, but for the crystal, the spin–orbit shifts and the glass's ε∞, which are VASP's.", "check_against_measurements": {"summary": "This method failed its check, against 20 barriers for holes by photoemission on MoS₂ and WS₂ of one or more layers. A change of insulator was 1.31 eV off (root mean square), where 0.5 was allowed and predicting no change gives 1.28. The values were 1.0 eV off, and the worst, one each of TiO₂ and ZnO, 2.5 eV. Three changes of channel on silica were 0.95 eV off, against 0.57. Six conduction edges by internal photoemission were from 0.4 eV too low to 1.4 eV too high. These figures are from before hydrogen was tethered to the anions in the melt. The channel's gap, which the barrier for electrons subtracts, is unchecked, as are the density, the permittivity and the bonds.", "properties": {}}, "caveats": ["The barriers rest on the dipoles of the film's faces, which the potential and the assumed amount of hydrogen set, and the standard errors leave that out. The potential feels no long-range field, and nothing keeps a film unpolarised. So a stack's barriers are for the film's middle, between faces whose own can differ by 2 eV. An insulator that is grown on a sheet may meet it quite differently, and its screening of the sheet's gap isn't included.", "A stack has a gap if r²SCAN gives it over 0.3 eV at its one k-point. The others are averaged in, and the mean is unsound if they are the majority.", "By our own rule, a cell is partly crystallised if its cations' strongest Bragg peak is over half a perfect crystal's. Glassy ones have 0.15 to 0.4 of it, and some lie between.", "The hybrid's gaps of these glasses can miss those of real films by about 2 eV either way. Silica's is 9.9 eV against a measured 8.9 (Afanas'ev and Stesmans, 2000).", "The quick quench leaves defects in some films, such as molecules of water, or silicon with under four anions."], "against_photoemission": "This very pair wasn't compared. In the check's Al₂O₃ on monolayer WS₂, the barrier for holes is 0.32 eV above one group's measured value. Nitrogen moves the valence edge, and this design may miss by another amount.", "this_stack": {"electron_barrier_ev": 1.686, "hole_barrier_ev": 1.246, "r2scan_gap_at_one_k_point_ev": 1.071}, "mean_of_all_stacks": {"electron_barrier_ev": 2.259, "hole_barrier_ev": 0.674, "percent_with_a_gap": 93.75}, "partly_crystallised": false, "strongest_bragg_peak_of_the_cations": 0.239, "closest_pair_across_without_hydrogen": {"atoms": "S–O", "angstrom": 2.99}, "hydrogens_on_no_anion": 0, "oxygens_with_two_or_more_hydrogens": 0, "quench_ps": 14.1, "structure_from_learned_potential": {"lattice_angstrom": [[10.97, 0.0, 0.0], [-5.485, 9.5, 0.0], [0.0, 0.0, 26.572]], "sites_fractional": [["W", 0.1824, 0.6832, 0.0615], ["S", 0.848, 0.3501, 0.0023], ["S", 0.8471, 0.3495, 0.1204], ["W", 0.3473, 0.0163, 0.0608], ["S", 0.0142, 0.6823, 0.0039], ["S", 0.0151, 0.6837, 0.1192], ["W", 0.1802, 0.1821, 0.0612], ["S", 0.8469, 0.849, 0.0013], ["S", 0.8467, 0.8533, 0.1178], ["W", 0.3478, 0.5165, 0.0624], ["S", 0.0145, 0.184, 0.0022], ["S", 0.013, 0.1822, 0.1195], ["W", 0.5142, 0.8501, 0.061], ["S", 0.1811, 0.5156, 0.0032], ["S", 0.18, 0.5158, 0.1205], ["W", 0.5149, 0.3496, 0.0616], ["S", 0.1809, 0.0169, 0.0018], ["S", 0.18, 0.0155, 0.1196], ["W", 0.6803, 0.6825, 0.0605], ["S", 0.3493, 0.3504, 0.0039], ["S", 0.3465, 0.3483, 0.1206], ["W", 0.8463, 0.0176, 0.0599], ["S", 0.5125, 0.6816, 0.0025], ["S", 0.5166, 0.6848, 0.1207], ["W", 0.6808, 0.1833, 0.061], ["S", 0.347, 0.8492, 0.0021], ["S", 0.348, 0.8506, 0.1199], ["W", 0.8463, 0.515, 0.0614], ["S", 0.5144, 0.1839, 0.0022], ["S", 0.514, 0.1826, 0.12], ["W", 0.0142, 0.8508, 0.0606], ["S", 0.6807, 0.5156, 0.0022], ["S", 0.6805, 0.5167, 0.12], ["W", 0.0133, 0.3494, 0.0615], ["S", 0.6794, 0.0164, 0.0015], ["S", 0.6812, 0.0173, 0.1196], ["Mg", 0.5432, 0.0852, 0.3486], ["O", 0.508, 0.137, 0.5442], ["O", 0.0117, 0.9971, 0.7235], ["O", 0.1763, 0.5311, 0.8492], ["O", 0.2681, 0.1975, 0.3349], ["Al", 0.3371, 0.3175, 0.3856], ["O", 0.8239, 0.0275, 0.7866], ["Al", 0.7686, 0.9876, 0.7226], ["O", 0.9919, 0.4183, 0.6767], ["O", 0.9378, 0.2496, 0.8719], ["Mg", 0.7797, 0.198, 0.4369], ["Mg", 0.3296, 0.0831, 0.4976], ["Al", 0.2376, 0.4141, 0.4729], ["O", 0.3407, 0.9426, 0.3554], ["O", 0.6243, 0.2961, 0.3655], ["O", 0.8619, 0.9315, 0.547], ["Al", 0.5666, 0.5035, 0.4937], ["O", 0.5703, 0.106, 0.4287], ["Al", 0.1046, 0.1186, 0.6787], ["O", 0.4188, 0.7898, 0.4145], ["O", 0.6018, 0.9209, 0.4895], ["Mg", 0.811, 0.5045, 0.5215], ["Mg", 0.4962, 0.9471, 0.553], ["O", 0.326, 0.9003, 0.4935], ["O", 0.1128, 0.2694, 0.5091], ["O", 0.0165, 0.7664, 0.2968], ["O", 0.2215, 0.3762, 0.4084], ["Mg", 0.2387, 0.0386, 0.3772], ["Mg", 0.3761, 0.6759, 0.8342], ["Al", 0.715, 0.6698, 0.3936], ["O", 0.855, 0.2142, 0.2367], ["Al", 0.5825, 0.0726, 0.6566], ["Al", 0.5496, 0.2618, 0.4279], ["O", 0.6136, 0.6877, 0.6093], ["O", 0.5194, 0.5004, 0.6827], ["O", 0.3717, 0.0284, 0.7465], ["Al", 0.1173, 0.3518, 0.8526], ["N", 0.6376, 0.2527, 0.6863], ["O", 0.9271, 0.3905, 0.4174], ["Al", 0.0076, 0.2939, 0.716], ["Al", 0.0135, 0.702, 0.6438], ["O", 0.0567, 0.1237, 0.6143], ["Mg", 0.9644, 0.9019, 0.2579], ["N", 0.9401, 0.8015, 0.6109], ["Mg", 0.021, 0.2946, 0.3754], ["N", 0.3631, 0.2039, 0.4315], ["Mg", 0.5873, 0.7876, 0.4352], ["O", 0.2348, 0.4025, 0.2866], ["O", 0.0473, 0.9183, 0.8259], ["N", 0.6204, 0.1719, 0.8104], ["N", 0.1254, 0.1043, 0.2363], ["Al", 0.8034, 0.3919, 0.6552], ["Mg", 0.9154, 0.7235, 0.8371], ["O", 0.4233, 0.5436, 0.8034], ["Mg", 0.8152, 0.0323, 0.4965], ["O", 0.5413, 0.6585, 0.2752], ["N", 0.1353, 0.6552, 0.6118], ["Al", 0.5629, 0.1272, 0.7456], ["Al", 0.2788, 0.9749, 0.6891], ["Al", 0.9998, 0.3382, 0.5208], ["Mg", 0.4195, 0.6004, 0.5756], ["Mg", 0.016, 0.0529, 0.794], ["O", 0.6985, 0.5919, 0.5422], ["O", 0.313, 0.6526, 0.3254], ["O", 0.1124, 0.6851, 0.3915], ["Al", 0.6912, 0.2216, 0.5563], ["Al", 0.8829, 0.3716, 0.2589], ["Mg", 0.8356, 0.4259, 0.3606], ["Mg", 0.6316, 0.4525, 0.3243], ["Mg", 0.6356, 0.4371, 0.7178], ["O", 0.6178, 0.013, 0.7145], ["O", 0.2062, 0.3296, 0.9061], ["O", 0.9817, 0.3424, 0.586], ["Mg", 0.2287, 0.9451, 0.8061], ["N", 0.8547, 0.7197, 0.2159], ["Mg", 0.9614, 0.5157, 0.7414], ["Al", 0.5627, 0.685, 0.6764], ["Mg", 0.2286, 0.2701, 0.5646], ["N", 0.8138, 0.2252, 0.5097], ["O", 0.2495, 0.4443, 0.6084], ["Al", 0.826, 0.0894, 0.2823], ["Mg", 0.2939, 0.2306, 0.8755], ["O", 0.5149, 0.3662, 0.7776], ["N", 0.7299, 0.8345, 0.3781], ["Mg", 0.1896, 0.7123, 0.533], ["Al", 0.1185, 0.6531, 0.8427], ["O", 0.0295, 0.9167, 0.3844], ["Mg", 0.6843, 0.813, 0.8009], ["N", 0.8459, 0.5623, 0.6832], ["Al", 0.991, 0.746, 0.3623], ["O", 0.1718, 0.2491, 0.8157], ["O", 0.3796, 0.7507, 0.5664], ["O", 0.612, 0.6279, 0.4471], ["O", 0.7878, 0.9194, 0.259], ["O", 0.4078, 0.693, 0.6663], ["Al", 0.5543, 0.51, 0.8253], ["Mg", 0.3759, 0.1325, 0.6012], ["Al", 0.0314, 0.973, 0.5782], ["Mg", 0.611, 0.4789, 0.6105], ["Al", 0.7768, 0.7581, 0.5769], ["Mg", 0.3387, 0.37, 0.655], ["O", 0.0216, 0.5424, 0.2368], ["O", 0.2674, 0.1256, 0.6667], ["Mg", 0.8871, 0.1445, 0.6109], ["O", 0.1138, 0.8205, 0.693], ["Al", 0.3946, 0.5454, 0.3105], ["Mg", 0.1452, 0.5239, 0.2858], ["N", 0.7589, 0.442, 0.269], ["N", 0.3945, 0.9626, 0.6384], ["Mg", 0.6367, 0.841, 0.3137], ["N", 0.9782, 0.1281, 0.3261], ["O", 0.8912, 0.102, 0.4264], ["O", 0.6665, 0.0349, 0.3169], ["O", 0.7477, 0.3874, 0.5892], ["O", 0.6361, 0.3924, 0.4756], ["Mg", 0.4769, 0.9739, 0.8463], ["Al", 0.3286, 0.7686, 0.6301], ["O", 0.1755, 0.298, 0.7065], ["O", 0.2836, 0.8061, 0.8314], ["Al", 0.1513, 0.2139, 0.2939], ["Mg", 0.8958, 0.7997, 0.7024], ["Mg", 0.6827, 0.7397, 0.2232], ["O", 0.0003, 0.6344, 0.7958], ["N", 0.7078, 0.8006, 0.7169], ["O", 0.4744, 0.4748, 0.3535], ["N", 0.8131, 0.5954, 0.3705], ["O", 0.9651, 0.3942, 0.3199], ["Mg", 0.8109, 0.1891, 0.8137], ["Al", 0.041, 0.5585, 0.4436], ["Al", 0.1105, 0.4795, 0.6218], ["Al", 0.2952, 0.7674, 0.3679], ["O", 0.505, 0.3755, 0.871], ["O", 0.3961, 0.4798, 0.5089], ["N", 0.5597, 0.8454, 0.8519], ["O", 0.0104, 0.6656, 0.8897], ["O", 0.6827, 0.0884, 0.6013], ["Mg", 0.3202, 0.3675, 0.7665], ["Al", 0.4676, 0.9337, 0.4548], ["Al", 0.9212, 0.6259, 0.2526], ["O", 0.203, 0.0643, 0.552], ["O", 0.8902, 0.1361, 0.685], ["Al", 0.5166, 0.2512, 0.8293], ["O", 0.9954, 0.6241, 0.4954], ["O", 0.7186, 0.6594, 0.8243], ["O", 0.3593, 0.1029, 0.8508], ["O", 0.9664, 0.3416, 0.7721], ["O", 0.4204, 0.3317, 0.5941], ["Al", 0.9088, 0.9927, 0.3788], ["O", 0.1428, 0.5077, 0.4862], ["H", 0.0805, 0.1304, 0.2077], ["H", 0.2133, 0.1117, 0.2205], ["H", 0.6986, 0.4169, 0.2371], ["H", 0.8705, 0.7138, 0.1789], ["H", 0.9237, 0.2135, 0.9056], ["H", 0.6091, 0.8484, 0.8848], ["H", 0.0318, 0.6884, 0.9247], ["H", 0.2362, 0.3921, 0.9343]]}, "structure_after_r2scan": {"lattice_angstrom": [[10.97, 0.0, 0.0], [-5.485, 9.5, 0.0], [0.0, 0.0, 26.572]], "sites_fractional": [["W", 0.2275, 0.7308, 0.0599], ["S", 0.8933, 0.3972, 0.9999], ["S", 0.8913, 0.3966, 0.1185], ["W", 0.3928, 0.0635, 0.0588], ["S", 0.0609, 0.7318, 0.0017], ["S", 0.0596, 0.7305, 0.1182], ["W", 0.2255, 0.2307, 0.0592], ["S", 0.8926, 0.8974, 0.9998], ["S", 0.8925, 0.8998, 0.1173], ["W", 0.3929, 0.5635, 0.0601], ["S", 0.0577, 0.2308, 0.0008], ["S", 0.0583, 0.2303, 0.1185], ["W", 0.5599, 0.8974, 0.0596], ["S", 0.2266, 0.5639, 0.0008], ["S", 0.2261, 0.5637, 0.1191], ["W", 0.5587, 0.396, 0.0582], ["S", 0.226, 0.0646, 0.9998], ["S", 0.2269, 0.0642, 0.118], ["W", 0.7264, 0.7297, 0.0589], ["S", 0.3922, 0.3978, 0.0003], ["S", 0.393, 0.3958, 0.1184], ["W", 0.8913, 0.0644, 0.059], ["S", 0.5589, 0.7298, 0.0007], ["S", 0.5619, 0.7307, 0.1194], ["W", 0.7259, 0.2303, 0.0589], ["S", 0.3933, 0.8963, 0.0001], ["S", 0.3936, 0.8981, 0.1186], ["W", 0.892, 0.5628, 0.059], ["S", 0.5591, 0.2294, 0.9993], ["S", 0.5592, 0.2304, 0.1178], ["W", 0.0596, 0.8984, 0.0593], ["S", 0.7264, 0.5635, 0.9992], ["S", 0.7231, 0.5599, 0.1171], ["W", 0.0589, 0.3976, 0.0598], ["S", 0.7247, 0.0631, 0.9997], ["S", 0.7259, 0.0647, 0.1186], ["Mg", 0.5288, 0.0786, 0.3477], ["O", 0.4919, 0.1258, 0.5457], ["O", 0.9922, 0.9736, 0.7219], ["O", 0.1697, 0.5109, 0.8513], ["O", 0.2524, 0.1902, 0.335], ["Al", 0.3212, 0.3095, 0.3858], ["O", 0.8108, 0.0014, 0.7893], ["Al", 0.7585, 0.9762, 0.7251], ["O", 0.0117, 0.4262, 0.6868], ["O", 0.9358, 0.2166, 0.8752], ["Mg", 0.7672, 0.1926, 0.4384], ["Mg", 0.3154, 0.0741, 0.4983], ["Al", 0.2189, 0.3991, 0.4746], ["O", 0.3263, 0.9358, 0.3541], ["O", 0.6076, 0.2889, 0.364], ["O", 0.8451, 0.9177, 0.5475], ["Al", 0.5545, 0.4964, 0.4917], ["O", 0.5572, 0.0996, 0.4282], ["Al", 0.0959, 0.1005, 0.6801], ["O", 0.4082, 0.787, 0.4139], ["O", 0.5916, 0.9182, 0.4895], ["Mg", 0.7948, 0.4883, 0.5189], ["Mg", 0.4785, 0.9348, 0.5539], ["O", 0.3137, 0.8911, 0.4943], ["O", 0.0938, 0.2596, 0.513], ["O", 0.0047, 0.7609, 0.2965], ["O", 0.2038, 0.3649, 0.4098], ["Mg", 0.2248, 0.0316, 0.3769], ["Mg", 0.3682, 0.6536, 0.839], ["Al", 0.709, 0.6697, 0.3945], ["O", 0.8407, 0.2113, 0.2355], ["Al", 0.5684, 0.0567, 0.6578], ["Al", 0.5335, 0.253, 0.4265], ["O", 0.5967, 0.6591, 0.6123], ["O", 0.4918, 0.4833, 0.694], ["O", 0.3613, 0.0086, 0.7477], ["Al", 0.103, 0.327, 0.8433], ["N", 0.6225, 0.2372, 0.6871], ["O", 0.9132, 0.3832, 0.4164], ["Al", 0.0118, 0.2881, 0.7223], ["Al", 0.9996, 0.6896, 0.6394], ["O", 0.0405, 0.1111, 0.6167], ["Mg", 0.9533, 0.9003, 0.2601], ["N", 0.9265, 0.7937, 0.6126], ["Mg", 0.005, 0.2866, 0.3755], ["N", 0.3473, 0.1948, 0.4316], ["Mg", 0.5775, 0.7859, 0.4342], ["O", 0.2224, 0.3976, 0.2857], ["O", 0.0434, 0.9002, 0.8257], ["N", 0.6169, 0.1523, 0.8119], ["N", 0.1167, 0.0987, 0.2368], ["Al", 0.7794, 0.3768, 0.6543], ["Mg", 0.9105, 0.7053, 0.8361], ["O", 0.4223, 0.5277, 0.8064], ["Mg", 0.8056, 0.0285, 0.498], ["O", 0.5308, 0.6505, 0.2744], ["N", 0.1207, 0.6412, 0.6086], ["Al", 0.5535, 0.1116, 0.7476], ["Al", 0.2648, 0.9445, 0.6911], ["Al", 0.9856, 0.3329, 0.5269], ["Mg", 0.4054, 0.5844, 0.5745], ["Mg", 0.0082, 0.0331, 0.7937], ["O", 0.6854, 0.5811, 0.5409], ["O", 0.3026, 0.6483, 0.3247], ["O", 0.101, 0.6776, 0.3916], ["Al", 0.6746, 0.2087, 0.5575], ["Al", 0.8706, 0.3692, 0.2579], ["Mg", 0.8208, 0.419, 0.3599], ["Mg", 0.619, 0.4508, 0.3242], ["Mg", 0.6247, 0.4238, 0.7198], ["O", 0.606, 0.9984, 0.7153], ["O", 0.2042, 0.3177, 0.9013], ["O", 0.9579, 0.3315, 0.5931], ["Mg", 0.2275, 0.9328, 0.8101], ["N", 0.8508, 0.7231, 0.2132], ["Mg", 0.992, 0.5727, 0.7289], ["Al", 0.5418, 0.6659, 0.6794], ["Mg", 0.212, 0.2552, 0.5671], ["N", 0.8025, 0.2253, 0.511], ["O", 0.2309, 0.4315, 0.6058], ["Al", 0.8121, 0.0854, 0.281], ["Mg", 0.2914, 0.2175, 0.873], ["O", 0.5164, 0.3488, 0.7816], ["N", 0.718, 0.83, 0.3767], ["Mg", 0.1775, 0.6975, 0.5314], ["Al", 0.1097, 0.6293, 0.8425], ["O", 0.0157, 0.9101, 0.384], ["Mg", 0.6699, 0.7908, 0.8016], ["N", 0.8301, 0.5513, 0.6789], ["Al", 0.9798, 0.7395, 0.3621], ["O", 0.1793, 0.2266, 0.8129], ["O", 0.3703, 0.7368, 0.5653], ["O", 0.6012, 0.6254, 0.4471], ["O", 0.7749, 0.9156, 0.2576], ["O", 0.3848, 0.6676, 0.6655], ["Al", 0.5523, 0.4931, 0.8287], ["Mg", 0.3579, 0.1146, 0.6042], ["Al", 0.0154, 0.9638, 0.5789], ["Mg", 0.5963, 0.4608, 0.607], ["Al", 0.7613, 0.7439, 0.5776], ["Mg", 0.3242, 0.376, 0.6559], ["O", 0.0107, 0.5393, 0.2355], ["O", 0.2414, 0.0821, 0.6663], ["Mg", 0.8729, 0.1347, 0.6177], ["O", 0.1043, 0.7773, 0.6954], ["Al", 0.3826, 0.5394, 0.3101], ["Mg", 0.1334, 0.5193, 0.2851], ["N", 0.7484, 0.443, 0.2678], ["N", 0.3825, 0.9425, 0.6384], ["Mg", 0.6235, 0.8356, 0.3126], ["N", 0.9631, 0.1217, 0.3251], ["O", 0.8788, 0.0964, 0.4266], ["O", 0.6515, 0.0288, 0.3151], ["O", 0.7256, 0.3744, 0.5888], ["O", 0.6214, 0.3841, 0.4735], ["Mg", 0.4706, 0.9543, 0.8475], ["Al", 0.3144, 0.7508, 0.6285], ["O", 0.1708, 0.2794, 0.7063], ["O", 0.2747, 0.7854, 0.832], ["Al", 0.1375, 0.2092, 0.2942], ["Mg", 0.8665, 0.7826, 0.6968], ["Mg", 0.6747, 0.7353, 0.2231], ["O", 0.9863, 0.6034, 0.7967], ["N", 0.6897, 0.7876, 0.7166], ["O", 0.4569, 0.4662, 0.3535], ["N", 0.8009, 0.5902, 0.3704], ["O", 0.952, 0.3901, 0.3188], ["Mg", 0.8046, 0.1626, 0.8192], ["Al", 0.0279, 0.5489, 0.4434], ["Al", 0.0981, 0.4695, 0.6257], ["Al", 0.2834, 0.762, 0.3676], ["O", 0.5073, 0.3604, 0.8747], ["O", 0.382, 0.4641, 0.5087], ["N", 0.5504, 0.8248, 0.8559], ["O", 0.0069, 0.6504, 0.8904], ["O", 0.6708, 0.0779, 0.6025], ["Mg", 0.3299, 0.3571, 0.7644], ["Al", 0.4557, 0.9285, 0.4551], ["Al", 0.9118, 0.6248, 0.2508], ["O", 0.187, 0.0543, 0.5525], ["O", 0.8806, 0.1353, 0.6913], ["Al", 0.5195, 0.2356, 0.8337], ["O", 0.9804, 0.6141, 0.4947], ["O", 0.7147, 0.6445, 0.8251], ["O", 0.3611, 0.0861, 0.8548], ["O", 0.9914, 0.3058, 0.7852], ["O", 0.4005, 0.3168, 0.5996], ["Al", 0.8956, 0.9879, 0.3783], ["O", 0.1288, 0.498, 0.4877], ["H", 0.0786, 0.1257, 0.2064], ["H", 0.207, 0.1039, 0.2246], ["H", 0.6841, 0.4146, 0.2369], ["H", 0.8871, 0.7409, 0.1776], ["H", 0.9442, 0.1925, 0.9091], ["H", 0.6146, 0.8383, 0.8857], ["H", 0.0515, 0.7089, 0.9191], ["H", 0.2455, 0.4006, 0.9219]]}, "definitions": "The barrier for holes is the channel's valence edge less the insulator's, and that for electrons is the insulator's conduction edge less the channel's. By our own rule, the glass's valence edge passes over one filled level for every 20 anions, which in oxides usually puts it 0.2 to 0.7 eV under the highest, and with nitrogen can put it further. Its conduction edge passes over up to as many empty levels that are spread over fewer than ten atoms.", "run_times": ["r²SCAN and HSE06 on the channel in our DFT code, 2 runs (3 to 12 atoms): 22 to 28 s each on 16 vCPUs (AMD EPYC, Intel Xeon).", "melt, quench and vibrations of the glass with PET-MAD, 6 runs (128 atoms): 2,380 to 2,779 s each on 4 vCPUs (AMD EPYC).", "r²SCAN relaxation of the glass in our DFT code, 6 runs (128 atoms): 133 to 356 s each on 16 vCPUs (AMD EPYC).", "levels of the glass in our DFT code, once with HSE06 and twice with dielectric-dependent PBE0, 6 runs (128 atoms): 205 to 365 s each on 16 vCPUs (AMD EPYC, Intel Xeon).", "melt and quench of the film with PET-MAD, 16 runs (157 atoms): 1,321 to 4,149 s each on 4 vCPUs (AMD EPYC, Intel Xeon).", "relaxation of the sheet on the film with PET-MAD and D3, 16 runs (193 atoms): 454 to 934 s each on 4 vCPUs (AMD EPYC, Intel Xeon).", "r²SCAN+rVV10 relaxation of the stack in our DFT code, 16 runs (193 atoms): 60 to 250 s each on 16 vCPUs (AMD EPYC, Intel Xeon)."]}